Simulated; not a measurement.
{"formula": "LaB12H12", "space_group": "P31c", "property": "refractive index and optical absorption", "method": {"name": "r²SCAN by independent particles, moved to HSE06's gap, without excitons, local fields, phonons or spin–orbit coupling", "program": "dft", "known_error": "Our tests don't cover a spectrum that fails its checks."}, "notes": ["Optical spectrum by independent particles, in the DFT code with r²SCAN, without excitons, local fields, phonons or spin–orbit coupling. Every transition is moved up by 0.43 eV, which makes the least direct gap 0.51 eV, as in HSE06. That is also its band gap.", "The remaining notes are on the crystal's structure and ground state.", "r²SCAN can choose the wrong magnetic order, or give one to a crystal that really has none."], "caution": "Some of these results are doubtful; see the notes after them.", "values": {"refractive_index_at_589_nm": null, "onset_of_direct_absorption_at_1_per_μm_eV": null}, "structure": {"cell": {"a": 7.109, "c": 11.198}, "sites": [["La", "2b", "1/3", "2/3", -0.0167], ["B", "6c", 0.0775, 0.4681, 0.3441], ["B", "6c", 0.1331, 0.723, 0.4013], ["B", "6c", 0.1742, 0.5414, 0.492], ["B", "6c", 0.2112, 0.7037, 0.2528], ["H", "6c", 0.0078, 0.7718, 0.9226], ["H", "6c", 0.0651, 0.4535, 0.578], ["H", "6c", 0.1225, 0.7313, 0.169], ["H", "6c", 0.1044, 0.4347, 0.8174]], "relaxed_in": "r²SCAN", "starting_structure": "a guess, made by putting other elements into another crystal's structure, and relaxing or resizing it with learned potentials"}, "ground_state": {"method": "r²SCAN", "program": "dft", "energy_above_hull_meV_per_atom": 0, "magnetic_order": "ferromagnetic", "kind_of_order_is_decided_in_this_method": false}, "notes_on_the_results": {"notes": ["The unshifted direct gap is under 0.15 eV. The dipoles grow as one over that gap, and a shift doesn't shrink them, so the absorption near the edge can be far too high. So none of the figures in these notes is given as a value.", "The transition across r²SCAN's least direct gap, at Γ, is weak: its Kane energy 2|p|²/m is 0.25 eV, as a mean over polarisations (0.38 across c and 0.00 along c). That is summed over the 2 transitions within about 0.03 eV of the lowest. No transition at that point up to 3.0 eV higher has a mean Kane energy of 1 eV.", "Averaged over polarisations, absorption reaches 1 per μm (10⁴ cm⁻¹) at 0.51 eV, which is at the band gap of 0.51 eV, and 10 per μm at 0.74 eV. At 589 nm (2.10 eV) it is 0.72 per μm.", "Some polarisation reaches 1 per μm at 0.51 eV, and at 0.68 eV all of them do, a spread of 0.17 eV. By axis, it is first reached at 0.51 eV across c and 0.68 eV along c.", "Up to 8 eV, the mean ε₂, smoothed by 0.1 eV, has peaks of 11 at 0.8 eV, 0.58 at 2.7 eV, 0.44 at 4.1 eV and 7.1 at 6.9 eV.", "With the ions held, the mean permittivity is 9.01 in the static limit, for a long-wave index of 3.00 and a birefringence of 0.787. At 589 nm the mean refractive index is 1.63 (1.54 across c and 1.80 along c), with a birefringence of 0.261. That photon's energy lies above the direct gap, so the index there is the real part of a complex one, and can change fast with the wavelength. The mean index rises by 0.4234 from 656 to 486 nm, for an Abbe number of 1.5, which doesn't count, since the crystal absorbs at or near those wavelengths.", "Sunlight (AM1.5G) offers 66.4 mA/cm² above the band gap of 0.51 eV, of which a film 500 nm thick on a mirror, with no reflection at its front, absorbs 60.4. With only the radiative loss of a perfect absorber with that gap, the film's efficiency would be 13.9%.", "The shift exceeds the gap that it corrects, so the strength of the absorption near the edge is uncertain. In a magnet one shift for all transitions is crude, and those within an ion's own shell, which colour many such crystals, are missing. r²SCAN misplaces the f levels of La, so the transitions from or to them are unreliable.", "The remaining notes are on the crystal's structure and ground state.", "The magnetic order is undecided, since the lowest states are too close to rank with confidence.", "In r²SCAN, a gap as narrow as this crystal's is often half the real one, or less."]}, "run_times": {"this_property": ["HSE06 single point with band energies, 2 runs (50 atoms, 18 k-points, bands at 3 k-points, spin-polarised): 65 to 99 s each on 16 vCPUs (AMD EPYC).", "r²SCAN single point with independent-particle optics (50 atoms, 192 k-points, 204 bands, k·p interpolation between the k-points, spin-polarised): 93 s on 16 vCPUs (AMD EPYC).", "r²SCAN single point with independent-particle optics (50 atoms, 192 k-points, 1 k-point for the optics, 80 empty bands, spin-polarised): 72 s on 16 vCPUs (AMD EPYC).", "Together these used 88 vCPU-minutes."]}}